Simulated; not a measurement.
{"formula": "CuAl", "space_group": "C2/m", "property": "relaxed structure and formation energy", "method": {"name": "r²SCAN", "program": "dft", "known_error": "On alloys and other crystals with few anions or none in our tests, it missed measured formation enthalpies by 0.05 eV per atom and volumes by 1.5% on average."}, "notes": ["A learned potential took the relaxation's first steps, and DFT finished it. No distortion of lower symmetry was looked for, except any that an order of spins or orbitals brings, so the crystal may be unstable against one.", "The hull is built from a list of measured and predicted phases of these elements, in the same method. Most of those were relaxed by a learned potential and then loosely by DFT, which in a few left the potential's cell as it was.", "In our tests the cohesive energies of 22 transition metals missed by 0.4 eV per atom on average, and a compound carries its elements' errors in proportion.", "The states at the Fermi level are averaged over about 0.1 eV.", "A label such as Cu1 counts that element's sites, in the structure's order.", "The formation energy is relative to fcc Cu and fcc Al."], "structure": {"cell": {"a": 11.996, "b": 4.06, "c": 6.862, "beta": 124.99}, "sites": [["Cu", "2a", 0, 0, 0], ["Cu", "4i", 0.1085, 0, 0.4454], ["Cu", "4i", 0.2578, 0, 0.2753], ["Al", "2d", 0, 0.5, 0.5], ["Al", "4i", 0.1557, 0, 0.8499], ["Al", "4i", 0.3771, 0, 0.7584]], "relaxed_in": "r²SCAN", "before_relaxation": {"source": "a measured one from the Crystallography Open Database", "space_group": "C2/m", "cell": {"a": 12.065, "b": 4.105, "c": 6.913, "beta": 124.95}, "sites": [["Cu", "2a", 0, 0, 0], ["Cu", "4i", 0.109, 0, 0.446], ["Cu", "4i", 0.256, 0, 0.272], ["Al", "2d", 0, 0.5, 0.5], ["Al", "4i", 0.155, 0, 0.853], ["Al", "4i", 0.382, 0, 0.777]]}}, "values": {"formation_energy_eV_per_atom": -0.238, "energy_above_hull_meV_per_atom": 0, "cohesive_energy_eV_per_atom": 3.98, "band_gap_eV": 0.0, "states_at_fermi_level_per_eV_per_atom": 0.19, "unenhanced_sommerfeld_coefficient_mJ_per_K2_per_mol_of_atoms": 0.46, "density_g_per_cm3": 5.49, "volume_Å3_per_atom": 13.69, "magnetic_order": "none", "dimensions_of_bonding": 3, "is_polar": false, "nearest_neighbours_Å": {"Cu–Al": 2.38}, "neighbours": {"Cu1": "6 Al (4 at 2.50 and 2 at 2.60 Å) and 4 Cu at 2.54 Å", "Cu2": "7 Al at 2.49 to 2.66 Å and 4 Cu (1 at 2.54, 2 at 2.62 and 1 at 2.64 Å)", "Cu3": "7 Al at 2.38 to 2.76 Å and 4 Cu (1 at 2.54, 2 at 2.62 and 1 at 2.64 Å)", "Al1": "6 Cu (2 at 2.38 and 4 at 2.55 Å) and 6 Al (4 at 2.87 and 2 at 2.88 Å)", "Al2": "6 Cu at 2.43 to 2.64 Å and 5 Al (2 at 2.85, 2 at 2.87 and 1 at 3.06 Å)", "Al3": "8 Cu at 2.50 to 2.76 Å and 3 Al (1 at 2.88, 1 at 2.91 and 1 at 3.06 Å)"}, "lowest_mixture_of_other_formulas": [{"formula": "Cu11Al9", "space_group": "C2/m", "share_of_atoms": 0.769, "formation_energy_eV_per_atom": -0.23, "structure_is_by_analogy": true}, {"formula": "CuAl2", "space_group": "Fm-3m", "share_of_atoms": 0.231, "formation_energy_eV_per_atom": -0.211, "structure_is_from": "the Materials Project"}], "energy_above_that_mixture_meV_per_atom": -13}, "measured": ["Measured at an unlisted temperature: a = 12.065 Å, b = 4.105 Å, c = 6.913 Å and β = 124.95° (El-Boragy et al., Journal of the Less-Common Metals 29, 133, 1972; COD 9017528). The relaxed volume is 2.4% smaller. In the measured cell, the relaxed fractional coordinates put every atom within 0.11 Å of its measured place.", "The measured resistivity is 8.7 μΩ cm, at an unstated temperature (quoted by Soulié et al., arXiv:2405.02046, 2024).", "Measured: band gap 0 eV (metallic, no gap).", "Measured: density 5.31 g/cm³ (η).", "Measured: formation enthalpy -9.5 kcal/mol, or -0.206 eV/atom (298 K).", "Measured: formation enthalpy -39.9 kJ/mol (η2).", "Measured: formation enthalpy -9.8 kcal/mol (298 K).", "Measured: volume 14.03 Å³/atom (diffraction)."], "notes_on_the_results": {"notes": ["Learned potentials relaxed some other structures of this formula and put them higher, and DFT didn't calculate them. The nearest are in space groups Pm-3m and P2_1/m, and are estimated to lie about 65 and 70 meV per atom higher.", "The relaxed crystal is itself among the listed phases, one from the Materials Project, and the Materials Project or the COD lists a sample in its space group.", "No lower state came from starting with parallel spins."]}, "run_times": {"relaxation_and_ground_state": ["r²SCAN single point, 2 runs (10 atoms): 13 s (240 k-points, light settings) and 21 s (72 k-points, spin-polarised) on 4 vCPUs (AMD EPYC).", "r²SCAN single point, 3 runs (10 atoms): from 7 s (672 k-points) to 16 s (240 k-points, spin-polarised, light settings) on 16 vCPUs, summing to 34 s.", "r²SCAN relaxation (10 atoms, 288 k-points, 5 steps): 15 s on 16 vCPUs (AMD EPYC).", "r²SCAN single point with band energies (10 atoms, 320 k-points, bands at 418 k-points): 10 s on 16 vCPUs (AMD EPYC).", "Together these used 18 vCPU-minutes."]}}